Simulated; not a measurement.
{"defect": "a vacancy of N", "place": "in the electrode's outer plane at interface 1", "stack": "amorphous ZrO₂ between TiN(001) electrodes", "series": ["The electrode's outermost N site at interface 1, in a stack of amorphous ZrO₂ between TiN(001) electrodes, by what takes it", "A vacancy of N, in a stack of amorphous ZrO₂ between TiN(001) electrodes, by its depth"], "model": "The clean cell has 286 atoms and an area of 116 Å², with sides of 10.8 and 10.8 Å. It repeats the electrode and the oxide with no vacuum, so it's a shorted capacitor with two interfaces, whose outer planes of metal are 19.0 Å apart. The electrode is 5 atomic planes of rock-salt TiN(001). It has r²SCAN's lattice. The oxide has its exact formula, with no further oxygen for the electrode. So thin a glass lies partly in layers along the electrodes. The learned potential PET-MAD melted the oxide and cooled it over 19 ps to its bulk's density, with springs that kept the electrode whole and the layers from mixing. r²SCAN took the lowest of 2 such stacks, moved oxygen between its faces and its middle to let out a frozen charge, tried 28 local disturbances on it (none of the last round lowered it by over 0.06 eV), and relaxed its atoms and period. It is one model, and a real interface has many structures. A barrier comes from a straight line through the oxide's inner potentials, extended towards the metal, though in a glass they can bend. ", "method": "Plane-wave PAW DFT, with waves that fade out about a cutoff of 510 eV and end at 561, a shifted 2×2×1 k-mesh and 0.2 eV of Gaussian smearing, extrapolated to none. The meta-GGA r²SCAN relaxed all the atoms. The screened hybrid HSE06, the meta-GGA LAK and the GGA PBEsol are single points on its structures. Each functional's last run had a search for lower electronic states, and a free spin unless a note says otherwise. A hybrid gives the oxide the widest gap of these, and is the least suited to the metal. The learned potential PET-MAD relaxed 16 starts at this site. r²SCAN relaxed 1 of the resulting forms. Before r²SCAN's lowest form was chosen, another learned potential relaxed 64 distortions of the best so far, which gave no new form to try. The lattice is the clean stack's. Every formation energy includes r²SCAN's step to a 4×4×1 mesh, which is +0.03 eV. The oxide's band edges are its bulk's in the same functional, lined up by the potential at its inner atoms. A glass's lie in the tails of its bands. The cell is neutral, so any charge on the defect comes from the electrodes, whose Fermi level sets it. Every value is for this cell's 8.6 × 10¹³ defects per cm², with no correction to a lone defect. Inside the oxide that density favours smaller charges, lowers a positive defect's levels and raises a negative one's. No value has vibrations or temperature.", "known_errors": "Against 10 measured barriers for electrons, in stacks with stoichiometric interfaces, HSE06 was 1.34 eV off on average (42% of their size), mostly too low. That failed our check, as it did no better between like cases than predicting no change. Against 8 measured barriers for electrons, in stacks with oxidised interfaces, HSE06 was 0.80 eV off on average (25% of their size), mostly too low. That failed our check, as it did no better between like cases than predicting no change. A defect's shift of the barrier had the measured sign in 9 of 9 cases in HSE06, as a median over sites, though 7 of those medians were under 0.1 eV. No formation energy or size of a shift was checked. Where this model's barriers differ from a real gate's, a defect inside the oxide can take another charge there, and its energy differs by about its charge times that. In r²SCAN, doubling the cell's area (at one k-point) lowered the formation energies of charged defects inside the oxide by 0.07 to 0.21 eV in HfO₂ (four cases, averaging 3.5% of their mean size) and by 0.4 to 0.5 eV in SiO₂ (three, 23%). It moved two in amorphous Al₂O₃ by −0.1 and +0.7 eV, the second of which had rebuilt the small cell's glass, and two at an interface by up to 0.06 eV. A harder search, from other random starts, agreed within 0.02 eV in 22 of 23 sampled cases, and lowered one O vacancy in a glass by 1.4 eV (23%). Both used only PET-MAD. Further starts from another learned potential lowered 5 of 50 cases by over 0.1 eV, by a median of 0.4 eV (19%) and up to 4.8, and the method says whether this case had those. No search annealed, so a lower form can still be missed, above all in a glass.", "notes": ["In HSE06, LAK, r²SCAN and PBEsol the oxide's inner atoms hold a little charge at the Fermi level, in the tails of the electrode's states or in states of their own.", "In HSE06 the spins of far atoms differ from the clean stack's, which adds noise to that energy."], "conventions": "A formation energy exchanges atoms with N₂ molecules. Edges and peaks count from the Fermi level, and the near atoms' places from the defect, with z rising through the oxide from interface 1 to 2. The barrier runs from the Fermi level to the oxide's conduction edge. The bands' shift fades towards a far electrode because the two are shorted. The barrier's shift follows that of the bands back to the nearer interface, and a positive one raises the electrode's effective work function.", "the_site_in_the_clean_stack_in_r²SCAN": [{"atom": "N120", "bonds_angstrom": ["Ti 2.07", "Ti 2.08", "Ti 2.12", "Ti 2.12", "Ti 2.12"], "bader_charge": -1.74}], "formation_energy_eV": {"HSE06": 2.64, "LAK": 2.95, "r²SCAN": 3.05, "PBEsol": 2.81}, "shift_of_that_barrier_eV": {"HSE06": -0.06, "LAK": -0.03, "r²SCAN": -0.03, "PBEsol": -0.02}, "agreement_of_the_functionals": {"formation_energy": "the same sign in all, with a spread of 0.41 eV, or 14% of its mean size", "shift_of_the_barrier": "within 0.02 eV of zero in some, with a spread of 0.04 eV"}, "relaxed_structure": {"r²SCAN": {"bonds_angstrom": {"Ti110": {"N107": 2.02, "O142": 2.04, "N108": 2.06, "N80": 2.09, "N105": 2.15}, "Ti128": {"N127": 2.02, "N108": 2.09, "N98": 2.1, "O235": 2.11, "N121": 2.11}, "Ti124": {"N113": 2.0, "N112": 2.08, "N121": 2.08, "N90": 2.08, "O188": 2.21}, "Ti100": {"N68": 2.08, "N80": 2.11, "N98": 2.11, "N90": 2.12, "N89": 2.12}, "Ti123": {"N111": 1.99, "N105": 2.04, "N89": 2.08, "O268": 2.14, "N112": 2.18}}, "distances_across_the_vacancy_angstrom": {"Ti110–Ti128": {"now": 3.08, "clean": 2.93}, "Ti110–Ti100": {"now": 3.06, "clean": 2.94}, "Ti110–Ti123": {"now": 3.13, "clean": 2.96}, "Ti128–Ti124": {"now": 3.13, "clean": 2.96}, "Ti128–Ti100": {"now": 3.07, "clean": 2.96}, "Ti124–Ti100": {"now": 3.08, "clean": 2.97}}, "largest_move_of_a_host_atom_angstrom": {"within 5 Å": 0.14, "beyond": 0.06}, "near_atoms_angstrom": {"Ti100": [0.0, 0.03, -2.15], "Ti128": [-2.14, -0.4, 0.01], "Ti110": [0.4, -2.15, -0.04], "Ti123": [2.22, 0.39, -0.01], "Ti124": [-0.43, 2.21, -0.02], "O268": [1.86, 0.34, 2.1], "O188": [-0.35, 1.84, 2.16], "N108": [-1.64, -2.43, -0.08], "O235": [-2.02, -0.3, 2.11], "Zr196": [-0.05, -0.44, 2.92], "O142": [0.35, -2.16, 1.99], "N98": [-2.07, -0.38, -2.09], "N121": [-2.44, 1.69, 0.07], "N105": [2.49, -1.62, 0.02], "N80": [0.42, -2.04, -2.12], "N112": [1.63, 2.48, 0.15], "N89": [2.08, 0.45, -2.09], "N90": [-0.4, 2.11, -2.1], "N107": [0.81, -4.12, 0.05], "N127": [-4.12, -0.8, 0.06], "N68": [0.01, 0.03, -4.23], "N111": [4.15, 0.87, 0.01], "N113": [-0.84, 4.17, -0.06]}}}, "electrons": {"HSE06": {"oxide_edges_nearest_the_defect_in_the_clean_stack_eV": {"valence": -4.07}, "bader_charges": {"Ti110": 1.71, "Ti128": 1.73, "Ti124": 1.75, "Ti100": 1.51, "Ti123": 1.78}, "their_changes_from_the_clean_stack": {"Ti110": -0.29, "Ti128": -0.26, "Ti124": -0.18, "Ti100": -0.34, "Ti123": -0.18}, "spin_on_the_near_atoms_muB": 0.02, "shift_of_the_oxide's_bands_eV_by_distance_from_that_interface": {"5 Å": -0.07, "7 Å": -0.1, "9 Å": -0.13, "12 Å": -0.16, "15 Å": -0.16}}, "LAK": {"oxide_edges_nearest_the_defect_in_the_clean_stack_eV": {"valence": -3.36}, "bader_charges": {"Ti110": 1.74, "Ti128": 1.75, "Ti124": 1.78, "Ti100": 1.45, "Ti123": 1.81}, "their_changes_from_the_clean_stack": {"Ti110": -0.28, "Ti128": -0.25, "Ti124": -0.17, "Ti100": -0.43, "Ti123": -0.16}, "spin_on_the_near_atoms_muB": 0.0, "shift_of_the_oxide's_bands_eV_by_distance_from_that_interface": {"5 Å": -0.03, "7 Å": -0.03, "9 Å": -0.03, "12 Å": -0.03, "15 Å": -0.03}}, "r²SCAN": {"oxide_edges_nearest_the_defect_in_the_clean_stack_eV": {"valence": -3.25}, "bader_charges": {"Ti110": 1.67, "Ti128": 1.69, "Ti124": 1.71, "Ti100": 1.46, "Ti123": 1.74}, "their_changes_from_the_clean_stack": {"Ti110": -0.28, "Ti128": -0.24, "Ti124": -0.17, "Ti100": -0.36, "Ti123": -0.17}, "spin_on_the_near_atoms_muB": 0.0, "shift_of_the_oxide's_bands_eV_by_distance_from_that_interface": {"5 Å": -0.03, "7 Å": -0.03, "9 Å": -0.03, "12 Å": -0.03, "15 Å": -0.03}}, "PBEsol": {"oxide_edges_nearest_the_defect_in_the_clean_stack_eV": {"valence": -2.83}, "bader_charges": {"Ti110": 1.58, "Ti128": 1.6, "Ti124": 1.62, "Ti100": 1.41, "Ti123": 1.64}, "their_changes_from_the_clean_stack": {"Ti110": -0.25, "Ti128": -0.23, "Ti124": -0.17, "Ti100": -0.3, "Ti123": -0.17}, "spin_on_the_near_atoms_muB": 0.0, "shift_of_the_oxide's_bands_eV_by_distance_from_that_interface": {"5 Å": -0.02, "7 Å": -0.02, "9 Å": -0.01, "12 Å": -0.01, "15 Å": -0.01}}}, "run_times": ["search of the defect's forms with the learned potential PET-MAD (285 atoms): 140 s on 16 vCPUs (Intel Xeon).", "relaxation with r²SCAN, 2 runs (285 to 286 atoms): 113 to 1,718 s each on 16 vCPUs (AMD EPYC, Intel Xeon).", "single point with r²SCAN, 2 runs (285 to 286 atoms): 1,343 to 2,444 s each on 16 vCPUs (AMD EPYC).", "relaxations with a learned potential, and not DFT (285 atoms): 12 s on one shared H100.", "single point with r²SCAN, 2 runs (285 to 286 atoms): 867 to 1,244 s each on 32 vCPUs (AMD EPYC, Intel Xeon).", "single point with HSE06, 2 runs (285 to 286 atoms): 245 to 397 s each on one H200.", "single point with LAK, 2 runs (285 to 286 atoms): 2,735 to 7,441 s each on 16 vCPUs (AMD EPYC, Intel Xeon).", "single point with PBEsol, 2 runs (285 to 286 atoms): 703 to 2,050 s each on 16 vCPUs (AMD EPYC)."]}